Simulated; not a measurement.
{"formula": "Rb2K3InBr6", "space_group": "C2/m", "property": "band gap", "method": {"name": "HSE06, without phonons or spin–orbit coupling, but for the values that name the coupling", "program": "dft"}, "notes": ["Coordinates of k are in the reciprocal axes of the conventional cell."], "structure": {"cell": {"a": 20.531, "b": 4.69, "c": 9.425, "beta": 103.85}, "sites": [["Rb", "4i", 0.3347, 0, 0.1701], ["K", "2a", 0, 0, 0], ["K", "4i", 0.3333, 0, 0.6667], ["In", "2c", 0, 0, 0.5], ["Br", "4i", 0.164, 0, 0.0897], ["Br", "4i", 0.1671, 0, 0.5729], ["Br", "4i", 0.4964, 0, 0.7506]], "relaxed_in": "r²SCAN+rVV10", "starting_structure": "a calculated one from the Alexandria database"}, "values": {"band_gap_eV": 4.06, "gap_type": "indirect", "valence_top_at": "zone-boundary point k = (1, 0, −0.5)", "conduction_bottom_at": "zone-boundary point k = (0, 0, 0.5)", "least_direct_gap_eV": 4.11, "least_direct_gap_at": "zone-boundary point k = (1, 0, −0.5)", "band_gap_with_spin_orbit_eV": 4.02}, "ground_state": {"method": "r²SCAN+rVV10", "program": "dft", "energy_above_hull_meV_per_atom": 21, "band_gap_eV": 3.55, "magnetic_order": "none"}, "notes_on_the_results": {"notes": ["The gap with spin–orbit coupling is HSE06's, less the 0.04 eV that the coupling takes from the gap in r²SCAN on this structure."], "on_the_method": {"known_error": "In our tests on ten ionic halides to which it gave 4 to 6 eV, HSE06 was 1.1 to 2.6 eV narrower than the measured band gap."}}, "run_times": {"this_property": ["HSE06 single point with band energies (12 atoms, 15 k-points, bands at 6 k-points): 19 s on 16 vCPUs (Intel Xeon).", "r²SCAN single point, 2 runs (12 atoms): 10 s (24 k-points) and 25 s (96 k-points) on 4 vCPUs (Intel Xeon).", "r²SCAN single point with band energies, 2 runs (12 atoms, 24 k-points): 4 s (bands at 76 k-points) and 4 s (bands at 48 k-points) on 16 vCPUs (AMD EPYC).", "r²SCAN single point with band energies (12 atoms, 24 k-points, bands at 15 k-points): 17 s on 4 vCPUs (Intel Xeon).", "r²SCAN+SOC single point with band energies (12 atoms, 24 k-points, with a search for the band edges over many further k-points): 9 s on 16 vCPUs (AMD EPYC).", "Together these used 13 vCPU-minutes.", "Of these, the runs added for a study of the band edges with spin–orbit coupling (methods run: r²SCAN, r²SCAN+SOC) used 8.0 vCPU-minutes.", "A calculation may also rest on runs that weren't added for it."]}}